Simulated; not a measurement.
{"formula": "C12H32Br2NiO4S6", "space_group": "P-1", "property": "refractive index and optical absorption", "method": {"name": "r²SCAN+rVV10 by independent particles, moved to HSE06's gap, without excitons, local fields, phonons or spin–orbit coupling", "program": "dft", "known_error": "We have no test on magnets, and in our tests on 54 other crystals with direct gaps over 1.2 eV, it missed the refractive index measured below the gap by 3% on average."}, "notes": ["In a magnet one shift for all transitions is crude, and those within an ion's own shell, which colour many such crystals, are missing.", "The onsets share the error of HSE06's gap. In our tests on 44 magnetic insulators of 3d metals, HSE06 missed the measured gap, mostly an edge of absorption, by 0.7 eV on average, and was usually too wide.", "The remaining notes are on the crystal's structure and ground state.", "Without a U, the gap in r²SCAN+rVV10 of a compound with moments on an open d shell can be several times too narrow.", "r²SCAN+rVV10 can choose the wrong magnetic order, or give one to a crystal that really has none."], "caution": "Some of these results are doubtful; see the notes after them.", "structure": {"cell": {"a": 7.515, "b": 8.846, "c": 9.045, "alpha": 94.29, "beta": 102.78, "gamma": 107.53}, "sites": [["Ni", "1a", 0, 0, 0], ["H", "2i", 0.0631, 0.2999, 0.3399], ["H", "2i", 0.0671, 0.6176, 0.3791], ["H", "2i", 0.1353, 0.5947, 0.851], ["H", "2i", 0.1695, 0.071, 0.482], ["H", "2i", 0.1802, 0.7799, 0.6592], ["H", "2i", 0.168, 0.9101, 0.3519], ["H", "2i", 0.2289, 0.5642, 0.4776], ["H", "2i", 0.2414, 0.4185, 0.2067], ["H", "2i", 0.2738, 0.503, 0.0423], ["H", "2i", 0.2906, 0.7901, 0.9394], ["H", "2i", 0.3543, 0.2717, 0.3533], ["H", "2i", 0.3852, 0.2879, 0.9465], ["H", "2i", 0.3629, 0.7509, 0.3029], ["H", "2i", 0.4334, 0.204, 0.7181], ["H", "2i", 0.4707, 0.1272, 0.3907], ["H", "2i", 0.5256, 0.3821, 0.1344], ["C", "2i", 0.0777, 0.7785, 0.7285], ["C", "2i", 0.1427, 0.7194, 0.8775], ["C", "2i", 0.1671, 0.0337, 0.3634], ["C", "2i", 0.2381, 0.3892, 0.0867], ["C", "2i", 0.3413, 0.1462, 0.3241], ["C", "2i", 0.3823, 0.3067, 0.0667], ["O", "2i", 0.2014, 0.6223, 0.3924], ["O", "2i", 0.4517, 0.8273, 0.2581], ["S", "2i", 0.0067, 0.7316, 0.0174], ["S", "2i", 0.0669, 0.981, 0.7581], ["S", "2i", 0.3369, 0.1087, 0.1219], ["Br", "2i", 0.2472, 0.3895, 0.6536]], "relaxed_in": "r²SCAN+rVV10", "starting_structure": "a measured one from the Crystallography Open Database"}, "values": {"refractive_index_at_long_wavelengths": 1.76, "electronic_permittivity": 3.1, "refractive_index_at_589_nm": 1.79, "refractive_index_at_589_nm_by_polarisation": {"at 53° from c": 1.78, "at 19° from a": 1.79, "at 35° from b": 1.79}, "birefringence_at_long_wavelengths": 0.018, "birefringence_at_589_nm": 0.017, "abbe_number": 39, "onset_of_direct_absorption_at_1_per_μm_eV": 3.66, "onset_above_band_gap_eV": 0.08, "onset_of_direct_absorption_at_10_per_μm_eV": 4.75, "direct_absorption_at_589_nm_per_μm": 0, "efficiency_of_an_ideal_solar_cell_0.5_μm_thick_by_direct_absorption_percent": 0.4}, "ground_state": {"method": "r²SCAN+rVV10", "program": "dft", "energy_above_hull_meV_per_atom": 55, "magnetic_order": "antiferromagnetic"}, "notes_on_the_results": {"notes": ["Every transition is moved up by 1.63 eV, which makes the least direct gap 3.58 eV, as in HSE06. That is also its band gap.", "The transition across r²SCAN+rVV10's least direct gap is forbidden or nearly so: its Kane energy 2|p|²/m is under 0.01 eV. No transition at that point up to 3.0 eV higher has a mean Kane energy of 1 eV.", "Some polarisation reaches 1 per μm at 3.64 eV, but from 3.82 to 4.60 eV none does, and only at 4.68 eV do they all. The first polarisation lies at 5° from c and the last at 19° from c, 21° apart. In between, the strongest absorption falls back to 0.00 per μm, at 3.97 eV.", "Up to 11 eV, the mean ε₂, smoothed by 0.1 eV, has peaks of 0.52 at 4.8 eV, 1.2 at 5.4 eV, 1.6 at 7.1 eV and 4.5 at 9.5 eV.", "A weaker band lies below the main absorption, and the onset at 1 per μm may be either's.", "The remaining notes are on the crystal's structure and ground state.", "The spins lie 7.5 Å or more apart and hardly couple, so they would be paramagnetic at all but the lowest temperatures."]}, "run_times": {"this_property": ["HSE06 single point with band energies (114 atoms, 6 k-points, bands at 6 k-points, spin-polarised): 4.5 min on 32 vCPUs (Intel Xeon).", "r²SCAN+rVV10 single point with independent-particle optics (114 atoms, 45 k-points, 452 bands, k·p interpolation between the k-points, spin-polarised): 5.0 min on 16 vCPUs (AMD EPYC).", "r²SCAN+rVV10 single point with independent-particle optics (114 atoms, 45 k-points, 1 k-point for the optics, 156 empty bands, spin-polarised): 5.2 min on 16 vCPUs (AMD EPYC).", "Together these used 5.1 vCPU-hours."]}}